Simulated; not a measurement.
{"material": "amorphous Ba₀.₈Ga₀.₂O₀.₉₄N₀.₁ on 4H-SiC", "family": "amorphous insulators on GaN and silicon carbide", "design": {"channel": "4H-SiC", "host": "Ba", "guest": "Ga", "share": 0.2, "nitrogen": 0.1}, "what": "one periodic stack of amorphous Ba₀.₈Ga₀.₂O₀.₉₄N₀.₁ and 4H-SiC(0001), with two interfaces", "formula": "Ba36Ga9C120H24N5O54Si120", "method": "Quenched from the melt with the learned potential PET-MAD, and partly relaxed in r²SCAN with the channel's inner planes held. The barriers use this stack's line-up, HSE06 edges for the channel, and dielectric-dependent PBE0 edges for the vibrating glass. The channel is two mirrored halves, whose backs are capped with hydrogen and face each other across a gap.", "check_against_measurements": {"summary": "Barriers for holes were compared with 18 photoemission values from three groups, mostly of simple oxides on GaN. A change of insulator within one group's values was 0.63 eV off, against 1.03 eV for predicting no change, but among the metal oxides alone it was hardly better than predicting no change. Barriers for electrons failed the same check (1.6 eV off, no better than no change), and oxynitrides, the interface's own dipole and the other properties are unchecked.", "properties": {"barrier for holes": {"bar": "missed, with an error in a change of 0.63 eV, where 0.5 was allowed and predicting no change gives 1.03", "least_change_taken_as_resolved": "0.65 eV"}}, "failed": {"barrier for electrons": "an error in a change of 1.63 eV, against a bar of 0.50 and 1.60 for predicting no change"}}, "known_limit": "Against 12 measured cases on GaN and SiC, ten of this method's conduction edges were within about 0.8 eV, as often high as low. MgO's was about 3 eV too low, and that of an oxide of Al and Ti 1.5 eV too high. So a change in the barrier for electrons between insulators was no better than predicting none.", "caveats": ["By our own rule, a cell is partly crystallised if its cations' strongest Bragg peak is over half a perfect crystal's. Glassy ones have 0.15 to 0.4 of it, and some lie between.", "The hybrid's gaps of these glasses can miss those of real films by about 2 eV either way. Silica's is 9.9 eV against a measured 8.9 (Afanas'ev and Stesmans, 2000), and MgO's barriers on GaN are 2.3 eV for holes and 0.1 for electrons, against a measured 1.2 and 2.8 (Supardan and colleagues, 2019)."], "quench_ps": 13.8, "partly_crystallised": false, "strongest_bragg_peak_of_the_cations": 0.292, "barriers_ev": {"electrons": -0.456, "holes": 0.265}, "r2scan_gap_at_one_k_point_ev": 1.716, "largest_force_left_ev_angstrom": 0.222, "structure_from_learned_potential": {"lattice_angstrom": [[9.228, 5.328, 0.0], [-9.228, 5.328, 0.0], [0.0, 0.0, 51.618]], "sites_fractional": [["Si", 0.0018, 0.5029, 0.5308], ["Si", 0.1694, 0.8324, 0.5328], ["Si", 0.9972, 0.9984, 0.533], ["Si", 0.1626, 0.3304, 0.532], ["Si", 0.3316, 0.6625, 0.531], ["Si", 0.3304, 0.1631, 0.5327], ["Si", 0.4931, 0.494, 0.5302], ["Si", 0.6659, 0.832, 0.5231], ["Si", 0.5013, 0.0018, 0.5301], ["Si", 0.6643, 0.3344, 0.5311], ["Si", 0.8338, 0.6672, 0.5336], ["Si", 0.8346, 0.18, 0.5316], ["C", 0.1688, 0.6681, 0.5186], ["C", 0.3333, 0.9995, 0.5192], ["C", 0.164, 0.1639, 0.52], ["C", 0.3303, 0.4978, 0.5181], ["C", 0.4978, 0.8319, 0.5188], ["C", 0.4969, 0.3305, 0.5185], ["C", 0.6656, 0.6636, 0.5192], ["C", 0.8322, 0.004, 0.5195], ["C", 0.6656, 0.1689, 0.5182], ["C", 0.8326, 0.5015, 0.5197], ["C", 0.9998, 0.8327, 0.5202], ["C", 0.0015, 0.3363, 0.5183], ["Si", 0.1667, 0.6667, 0.4824], ["Si", 0.3329, 0.0005, 0.4826], ["Si", 0.1666, 0.166, 0.483], ["Si", 0.3317, 0.4988, 0.4821], ["Si", 0.4985, 0.833, 0.4814], ["Si", 0.4988, 0.3319, 0.4823], ["Si", 0.6669, 0.6651, 0.4817], ["Si", 0.8344, 0.0019, 0.4819], ["Si", 0.6665, 0.1678, 0.4821], ["Si", 0.8335, 0.5005, 0.4827], ["Si", 0.0006, 0.8332, 0.4832], ["Si", 0.0005, 0.3341, 0.4822], ["C", 0.1667, 0.5, 0.47], ["C", 0.3333, 0.8333, 0.47], ["C", 0.1667, 1.0, 0.47], ["C", 0.3333, 0.3333, 0.47], ["C", 0.5, 0.6667, 0.47], ["C", 0.5, 0.1667, 0.47], ["C", 0.6667, 0.5, 0.47], ["C", 0.8333, 0.8333, 0.47], ["C", 0.6667, 1.0, 0.47], ["C", 0.8333, 0.3333, 0.47], ["C", 0.0, 0.6667, 0.47], ["C", 0.0, 0.1667, 0.47], ["Si", 0.1667, 0.5, 0.4333], ["Si", 0.3333, 0.8333, 0.4333], ["Si", 0.1667, 1.0, 0.4333], ["Si", 0.3333, 0.3333, 0.4333], ["Si", 0.5, 0.6667, 0.4333], ["Si", 0.5, 0.1667, 0.4333], ["Si", 0.6667, 0.5, 0.4333], ["Si", 0.8333, 0.8333, 0.4333], ["Si", 0.6667, 1.0, 0.4333], ["Si", 0.8333, 0.3333, 0.4333], ["Si", 0.0, 0.6667, 0.4333], ["Si", 0.0, 0.1667, 0.4333], ["C", 0.1667, 0.6667, 0.4211], ["C", 0.3333, 0.0, 0.4211], ["C", 0.1667, 0.1667, 0.4211], ["C", 0.3333, 0.5, 0.4211], ["C", 0.5, 0.8333, 0.4211], ["C", 0.5, 0.3333, 0.4211], ["C", 0.6667, 0.6667, 0.4211], ["C", 0.8333, 0.0, 0.4211], ["C", 0.6667, 0.1667, 0.4211], ["C", 0.8333, 0.5, 0.4211], ["C", 0.0, 0.8333, 0.4211], ["C", 0.0, 0.3333, 0.4211], ["Si", 0.1667, 0.6667, 0.3846], ["Si", 0.3333, 0.0, 0.3846], ["Si", 0.1667, 0.1667, 0.3846], ["Si", 0.3333, 0.5, 0.3846], ["Si", 0.5, 0.8333, 0.3846], ["Si", 0.5, 0.3333, 0.3846], ["Si", 0.6667, 0.6667, 0.3846], ["Si", 0.8333, 0.0, 0.3846], ["Si", 0.6667, 0.1667, 0.3846], ["Si", 0.8333, 0.5, 0.3846], ["Si", 0.0, 0.8333, 0.3846], ["Si", 0.0, 0.3333, 0.3846], ["C", 1.0, 0.5, 0.3725], ["C", 0.1667, 0.8333, 0.3725], ["C", 0.0, 0.0, 0.3725], ["C", 0.1667, 0.3333, 0.3725], ["C", 0.3333, 0.6667, 0.3725], ["C", 0.3333, 0.1667, 0.3725], ["C", 0.5, 0.5, 0.3725], ["C", 0.6667, 0.8333, 0.3725], ["C", 0.5, 1.0, 0.3725], ["C", 0.6667, 0.3333, 0.3725], ["C", 0.8333, 0.6667, 0.3725], ["C", 0.8333, 0.1667, 0.3725], ["Si", 1.0, 0.5, 0.3358], ["Si", 0.1667, 0.8333, 0.3358], ["Si", 0.0, 0.0, 0.3358], ["Si", 0.1667, 0.3333, 0.3358], ["Si", 0.3333, 0.6667, 0.3358], ["Si", 0.3333, 0.1667, 0.3358], ["Si", 0.5, 0.5, 0.3358], ["Si", 0.6667, 0.8333, 0.3358], ["Si", 0.5, 1.0, 0.3358], ["Si", 0.6667, 0.3333, 0.3358], ["Si", 0.8333, 0.6667, 0.3358], ["Si", 0.8333, 0.1667, 0.3358], ["C", 0.1667, 0.6667, 0.3236], ["C", 0.3333, 0.0, 0.3236], ["C", 0.1667, 0.1667, 0.3236], ["C", 0.3333, 0.5, 0.3236], ["C", 0.5, 0.8333, 0.3236], ["C", 0.5, 0.3333, 0.3236], ["C", 0.6667, 0.6667, 0.3236], ["C", 0.8333, 0.0, 0.3236], ["C", 0.6667, 0.1667, 0.3236], ["C", 0.8333, 0.5, 0.3236], ["C", 0.0, 0.8333, 0.3236], ["C", 0.0, 0.3333, 0.3236], ["H", 0.1667, 0.6667, 0.3028], ["H", 0.3333, 0.0, 0.3028], ["H", 0.1667, 0.1667, 0.3028], ["H", 0.3333, 0.5, 0.3028], ["H", 0.5, 0.8333, 0.3028], ["H", 0.5, 0.3333, 0.3028], ["H", 0.6667, 0.6667, 0.3028], ["H", 0.8333, 0.0, 0.3028], ["H", 0.6667, 0.1667, 0.3028], ["H", 0.8333, 0.5, 0.3028], ["H", 0.0, 0.8333, 0.3028], ["H", 0.0, 0.3333, 0.3028], ["Si", 0.0028, 0.5034, 0.9974], ["Si", 0.1662, 0.8375, 0.9975], ["Si", 0.005, 0.0027, 0.9989], ["Si", 0.1646, 0.3378, 0.0004], ["Si", 0.3485, 0.6956, 0.9997], ["Si", 0.3356, 0.173, 0.9996], ["Si", 0.4962, 0.5138, 0.9988], ["Si", 0.6697, 0.8344, 0.0116], ["Si", 0.4902, 0.9726, 0.0003], ["Si", 0.6633, 0.3287, 0.9977], ["Si", 0.8312, 0.6656, 0.9987], ["Si", 0.8266, 0.1609, 0.9973], ["C", 0.1687, 0.6724, 0.0108], ["C", 0.3345, 0.0014, 0.0109], ["C", 0.1677, 0.1696, 0.0122], ["C", 0.3309, 0.5101, 0.0113], ["C", 0.5063, 0.8331, 0.018], ["C", 0.5014, 0.3419, 0.0105], ["C", 0.6677, 0.666, 0.0132], ["C", 0.8379, 0.0025, 0.0118], ["C", 0.6595, 0.1578, 0.0102], ["C", 0.8324, 0.4982, 0.0105], ["C", 0.9987, 0.8339, 0.0111], ["C", 0.9939, 0.3316, 0.0108], ["Si", 0.1665, 0.6671, 0.0479], ["Si", 0.3337, 0.0005, 0.0481], ["Si", 0.1671, 0.1668, 0.0487], ["Si", 0.3324, 0.502, 0.0483], ["Si", 0.4995, 0.8332, 0.0524], ["Si", 0.5002, 0.3349, 0.0479], ["Si", 0.6665, 0.6644, 0.05], ["Si", 0.836, 0.0026, 0.0496], ["Si", 0.6651, 0.1654, 0.0478], ["Si", 0.8337, 0.4996, 0.0477], ["Si", 0.0007, 0.8333, 0.048], ["Si", 0.9983, 0.3336, 0.0479], ["C", 0.1667, 0.5, 0.0609], ["C", 0.3333, 0.8333, 0.0609], ["C", 0.1667, 1.0, 0.0609], ["C", 0.3333, 0.3333, 0.0609], ["C", 0.5, 0.6667, 0.0609], ["C", 0.5, 0.1667, 0.0609], ["C", 0.6667, 0.5, 0.0609], ["C", 0.8333, 0.8333, 0.0609], ["C", 0.6667, 1.0, 0.0609], ["C", 0.8333, 0.3333, 0.0609], ["C", 0.0, 0.6667, 0.0609], ["C", 0.0, 0.1667, 0.0609], ["Si", 0.1667, 0.5, 0.0976], ["Si", 0.3333, 0.8333, 0.0976], ["Si", 0.1667, 1.0, 0.0976], ["Si", 0.3333, 0.3333, 0.0976], ["Si", 0.5, 0.6667, 0.0976], ["Si", 0.5, 0.1667, 0.0976], ["Si", 0.6667, 0.5, 0.0976], ["Si", 0.8333, 0.8333, 0.0976], ["Si", 0.6667, 1.0, 0.0976], ["Si", 0.8333, 0.3333, 0.0976], ["Si", 0.0, 0.6667, 0.0976], ["Si", 0.0, 0.1667, 0.0976], ["C", 0.1667, 0.6667, 0.1098], ["C", 0.3333, 0.0, 0.1098], ["C", 0.1667, 0.1667, 0.1098], ["C", 0.3333, 0.5, 0.1098], ["C", 0.5, 0.8333, 0.1098], ["C", 0.5, 0.3333, 0.1098], ["C", 0.6667, 0.6667, 0.1098], ["C", 0.8333, 0.0, 0.1098], ["C", 0.6667, 0.1667, 0.1098], ["C", 0.8333, 0.5, 0.1098], ["C", 0.0, 0.8333, 0.1098], ["C", 0.0, 0.3333, 0.1098], ["Si", 0.1667, 0.6667, 0.1463], ["Si", 0.3333, 0.0, 0.1463], ["Si", 0.1667, 0.1667, 0.1463], ["Si", 0.3333, 0.5, 0.1463], ["Si", 0.5, 0.8333, 0.1463], ["Si", 0.5, 0.3333, 0.1463], ["Si", 0.6667, 0.6667, 0.1463], ["Si", 0.8333, 0.0, 0.1463], ["Si", 0.6667, 0.1667, 0.1463], ["Si", 0.8333, 0.5, 0.1463], ["Si", 0.0, 0.8333, 0.1463], ["Si", 0.0, 0.3333, 0.1463], ["C", 1.0, 0.5, 0.1584], ["C", 0.1667, 0.8333, 0.1584], ["C", 0.0, 0.0, 0.1584], ["C", 0.1667, 0.3333, 0.1584], ["C", 0.3333, 0.6667, 0.1584], ["C", 0.3333, 0.1667, 0.1584], ["C", 0.5, 0.5, 0.1584], ["C", 0.6667, 0.8333, 0.1584], ["C", 0.5, 1.0, 0.1584], ["C", 0.6667, 0.3333, 0.1584], ["C", 0.8333, 0.6667, 0.1584], ["C", 0.8333, 0.1667, 0.1584], ["Si", 1.0, 0.5, 0.1951], ["Si", 0.1667, 0.8333, 0.1951], ["Si", 0.0, 0.0, 0.1951], ["Si", 0.1667, 0.3333, 0.1951], ["Si", 0.3333, 0.6667, 0.1951], ["Si", 0.3333, 0.1667, 0.1951], ["Si", 0.5, 0.5, 0.1951], ["Si", 0.6667, 0.8333, 0.1951], ["Si", 0.5, 1.0, 0.1951], ["Si", 0.6667, 0.3333, 0.1951], ["Si", 0.8333, 0.6667, 0.1951], ["Si", 0.8333, 0.1667, 0.1951], ["C", 0.1667, 0.6667, 0.2073], ["C", 0.3333, 0.0, 0.2073], ["C", 0.1667, 0.1667, 0.2073], ["C", 0.3333, 0.5, 0.2073], ["C", 0.5, 0.8333, 0.2073], ["C", 0.5, 0.3333, 0.2073], ["C", 0.6667, 0.6667, 0.2073], ["C", 0.8333, 0.0, 0.2073], ["C", 0.6667, 0.1667, 0.2073], ["C", 0.8333, 0.5, 0.2073], ["C", 0.0, 0.8333, 0.2073], ["C", 0.0, 0.3333, 0.2073], ["H", 0.1667, 0.6667, 0.2281], ["H", 0.3333, 0.0, 0.2281], ["H", 0.1667, 0.1667, 0.2281], ["H", 0.3333, 0.5, 0.2281], ["H", 0.5, 0.8333, 0.2281], ["H", 0.5, 0.3333, 0.2281], ["H", 0.6667, 0.6667, 0.2281], ["H", 0.8333, 0.0, 0.2281], ["H", 0.6667, 0.1667, 0.2281], ["H", 0.8333, 0.5, 0.2281], ["H", 0.0, 0.8333, 0.2281], ["H", 0.0, 0.3333, 0.2281], ["O", 0.947, 0.5945, 0.6974], ["O", 0.9237, 0.4006, 0.7558], ["Ba", 0.6408, 0.3198, 0.7646], ["Ba", 0.3535, 0.1711, 0.6377], ["O", 0.3757, 0.2197, 0.8055], ["Ba", 0.8325, 0.118, 0.7724], ["O", 0.1632, 0.3329, 0.9689], ["O", 0.8496, 0.0124, 0.8136], ["O", 0.9467, 0.9961, 0.7371], ["O", 0.7776, 0.1567, 0.8772], ["O", 0.5897, 0.8202, 0.7623], ["Ba", 0.6249, 0.062, 0.6552], ["O", 0.0402, 0.829, 0.7882], ["O", 0.657, 0.327, 0.5628], ["Ba", 0.7255, 0.469, 0.6709], ["O", 0.0109, 0.5089, 0.9658], ["O", 0.8344, 0.1967, 0.5625], ["O", 0.4834, 0.4847, 0.5613], ["O", 0.1516, 0.5375, 0.6115], ["O", 0.6037, 0.2767, 0.9048], ["Ba", 0.1168, 0.132, 0.6962], ["Ba", 0.5385, 0.413, 0.9368], ["O", 0.8008, 0.7795, 0.9091], ["Ba", 0.1733, 0.8223, 0.6786], ["Ba", 0.7448, 0.7525, 0.7905], ["Ga", 0.3209, 0.3239, 0.579], ["O", 0.3612, 0.826, 0.6526], ["O", 0.5378, 0.1323, 0.6108], ["Ba", 0.2329, 0.8384, 0.8683], ["O", 0.0572, 0.5386, 0.9038], ["Ba", 0.7105, 0.8373, 0.9498], ["O", 0.1532, 0.3326, 0.7721], ["O", 0.3363, 0.6607, 0.5628], ["O", 0.8076, 0.1287, 0.9664], ["O", 0.8223, 0.6665, 0.5649], ["Ba", 0.3542, 0.8199, 0.6023], ["Ba", 0.3488, 0.4726, 0.8136], ["Ga", 0.0914, 0.4657, 0.7739], ["O", 0.0071, 0.6544, 0.8389], ["Ga", 0.4448, 0.1253, 0.7149], ["Ba", 0.3374, 0.2517, 0.8751], ["O", 0.2936, 0.9053, 0.8202], ["Ba", 0.0946, 0.0554, 0.8247], ["Ba", 0.6136, 0.6071, 0.6004], ["O", 0.6032, 0.1158, 0.7287], ["O", 0.8366, 0.3306, 0.6505], ["Ba", 0.8417, 0.4281, 0.6019], ["Ba", 0.2363, 0.5413, 0.9369], ["Ba", 0.8393, 0.3113, 0.9317], ["Ba", 0.4739, 0.53, 0.7306], ["Ba", 0.4186, 0.0223, 0.9424], ["Ga", 0.5935, 0.131, 0.8837], ["Ba", 0.0242, 0.85, 0.5957], ["Ba", 0.7967, 0.6744, 0.8629], ["Ba", 0.0006, 0.4068, 0.8583], ["O", 0.4889, 0.1292, 0.8539], ["Ba", 0.9577, 0.0544, 0.8953], ["N", 0.3362, 0.1641, 0.5665], ["Ba", 0.3901, 0.6111, 0.6563], ["N", 0.426, 0.8303, 0.9735], ["Ga", 0.443, 0.1029, 0.8186], ["O", 0.1009, 0.9918, 0.6515], ["O", 0.3295, 0.1834, 0.9677], ["O", 0.3638, 0.3822, 0.6134], ["O", 0.1794, 0.8303, 0.564], ["O", 0.8097, 0.6681, 0.9677], ["Ga", 0.1672, 0.181, 0.951], ["O", 0.0138, 0.5101, 0.5622], ["Ba", 0.3993, 0.8803, 0.7679], ["O", 0.4225, 0.2686, 0.7327], ["O", 0.0966, 0.9735, 0.8698], ["Ga", 0.1132, 0.734, 0.8083], ["O", 0.6925, 0.5703, 0.754], ["O", 0.5865, 0.0967, 0.7992], ["O", 0.1804, 0.3202, 0.8483], ["O", 0.0086, 0.015, 0.9669], ["O", 0.1812, 0.3885, 0.6811], ["O", 0.4661, 0.9515, 0.8982], ["Ga", 0.5033, 0.1602, 0.5775], ["O", 0.9728, 0.9897, 0.564], ["Ba", 0.7353, 0.9684, 0.5813], ["Ba", 0.697, 0.9184, 0.717], ["N", 0.1946, 0.6246, 0.7939], ["O", 0.4667, 0.1705, 0.6799], ["O", 0.5104, 0.0009, 0.5619], ["O", 0.2657, 0.9589, 0.7239], ["Ba", 0.988, 0.714, 0.9327], ["Ba", 0.0455, 0.2915, 0.6393], ["Ba", 0.1983, 0.1092, 0.7611], ["O", 0.8693, 0.0843, 0.6787], ["O", 0.499, 0.5603, 0.9686], ["O", 0.8097, 0.6227, 0.6289], ["O", 0.6081, 0.674, 0.8348], ["Ba", 0.9491, 0.3599, 0.7036], ["O", 0.6557, 0.3148, 0.9662], ["Ga", 0.1657, 0.4969, 0.578], ["O", 0.1682, 0.8501, 0.9663], ["Ba", 0.6292, 0.9424, 0.838], ["Ba", 0.9519, 0.7155, 0.7404], ["Ba", 0.8159, 0.8375, 0.6572], ["N", 0.1648, 0.3344, 0.5651], ["N", 0.2112, 0.2421, 0.9175], ["O", 0.5965, 0.6757, 0.6893], ["O", 0.6365, 0.839, 0.6241]]}, "structure_after_r2scan": {"lattice_angstrom": [[9.228, 5.328, 0.0], [-9.228, 5.328, 0.0], [0.0, 0.0, 51.618]], "sites_fractional": [["Si", 0.001, 0.5008, 0.5311], ["Si", 0.1678, 0.8309, 0.5325], ["Si", 0.997, 0.9984, 0.532], ["Si", 0.1633, 0.3288, 0.532], ["Si", 0.331, 0.6621, 0.5309], ["Si", 0.331, 0.1618, 0.5326], ["Si", 0.4931, 0.494, 0.5305], ["Si", 0.666, 0.831, 0.5215], ["Si", 0.4995, 0.9999, 0.5301], ["Si", 0.6644, 0.3334, 0.5316], ["Si", 0.8346, 0.6679, 0.5332], ["Si", 0.8329, 0.1755, 0.532], ["C", 0.1674, 0.6664, 0.5187], ["C", 0.3323, 0.9977, 0.519], ["C", 0.1649, 0.1635, 0.5197], ["C", 0.3303, 0.4974, 0.5183], ["C", 0.4976, 0.8309, 0.5186], ["C", 0.4976, 0.3307, 0.5188], ["C", 0.6651, 0.6627, 0.5191], ["C", 0.8317, 0.0026, 0.5188], ["C", 0.6651, 0.1676, 0.5185], ["C", 0.8325, 0.5006, 0.5201], ["C", 0.9998, 0.8327, 0.5198], ["C", 0.0001, 0.3338, 0.5188], ["Si", 0.1664, 0.6662, 0.4825], ["Si", 0.3329, 0.0004, 0.4826], ["Si", 0.167, 0.166, 0.4829], ["Si", 0.3315, 0.4985, 0.4823], ["Si", 0.4982, 0.8328, 0.4811], ["Si", 0.4988, 0.3318, 0.4825], ["Si", 0.6667, 0.6648, 0.4815], ["Si", 0.8343, 0.0019, 0.4815], ["Si", 0.6665, 0.1679, 0.4823], ["Si", 0.8336, 0.5003, 0.483], ["Si", 0.0008, 0.833, 0.4831], ["Si", 0.0001, 0.3337, 0.4825], ["C", 0.1667, 0.5, 0.47], ["C", 0.3333, 0.8333, 0.47], ["C", 0.1667, 1.0, 0.47], ["C", 0.3333, 0.3333, 0.47], ["C", 0.5, 0.6667, 0.47], ["C", 0.5, 0.1667, 0.47], ["C", 0.6667, 0.5, 0.47], ["C", 0.8333, 0.8333, 0.47], ["C", 0.6667, 1.0, 0.47], ["C", 0.8333, 0.3333, 0.47], ["C", 0.0, 0.6667, 0.47], ["C", 0.0, 0.1667, 0.47], ["Si", 0.1667, 0.5, 0.4333], ["Si", 0.3333, 0.8333, 0.4333], ["Si", 0.1667, 1.0, 0.4333], ["Si", 0.3333, 0.3333, 0.4333], ["Si", 0.5, 0.6667, 0.4333], ["Si", 0.5, 0.1667, 0.4333], ["Si", 0.6667, 0.5, 0.4333], ["Si", 0.8333, 0.8333, 0.4333], ["Si", 0.6667, 1.0, 0.4333], ["Si", 0.8333, 0.3333, 0.4333], ["Si", 0.0, 0.6667, 0.4333], ["Si", 0.0, 0.1667, 0.4333], ["C", 0.1667, 0.6667, 0.4211], ["C", 0.3333, 0.0, 0.4211], ["C", 0.1667, 0.1667, 0.4211], ["C", 0.3333, 0.5, 0.4211], ["C", 0.5, 0.8333, 0.4211], ["C", 0.5, 0.3333, 0.4211], ["C", 0.6667, 0.6667, 0.4211], ["C", 0.8333, 0.0, 0.4211], ["C", 0.6667, 0.1667, 0.4211], ["C", 0.8333, 0.5, 0.4211], ["C", 0.0, 0.8333, 0.4211], ["C", 0.0, 0.3333, 0.4211], ["Si", 0.1667, 0.6667, 0.3846], ["Si", 0.3333, 0.0, 0.3846], ["Si", 0.1667, 0.1667, 0.3846], ["Si", 0.3333, 0.5, 0.3846], ["Si", 0.5, 0.8333, 0.3846], ["Si", 0.5, 0.3333, 0.3846], ["Si", 0.6667, 0.6667, 0.3846], ["Si", 0.8333, 0.0, 0.3846], ["Si", 0.6667, 0.1667, 0.3846], ["Si", 0.8333, 0.5, 0.3846], ["Si", 0.0, 0.8333, 0.3846], ["Si", 0.0, 0.3333, 0.3846], ["C", 1.0, 0.5, 0.3725], ["C", 0.1667, 0.8333, 0.3725], ["C", 0.0, 0.0, 0.3725], ["C", 0.1667, 0.3333, 0.3725], ["C", 0.3333, 0.6667, 0.3725], ["C", 0.3333, 0.1667, 0.3725], ["C", 0.5, 0.5, 0.3725], ["C", 0.6667, 0.8333, 0.3725], ["C", 0.5, 1.0, 0.3725], ["C", 0.6667, 0.3333, 0.3725], ["C", 0.8333, 0.6667, 0.3725], ["C", 0.8333, 0.1667, 0.3725], ["Si", 1.0, 0.5, 0.3358], ["Si", 0.1667, 0.8333, 0.3358], ["Si", 0.0, 0.0, 0.3358], ["Si", 0.1667, 0.3333, 0.3358], ["Si", 0.3333, 0.6667, 0.3358], ["Si", 0.3333, 0.1667, 0.3358], ["Si", 0.5, 0.5, 0.3358], ["Si", 0.6667, 0.8333, 0.3358], ["Si", 0.5, 1.0, 0.3358], ["Si", 0.6667, 0.3333, 0.3358], ["Si", 0.8333, 0.6667, 0.3358], ["Si", 0.8333, 0.1667, 0.3358], ["C", 0.1667, 0.6667, 0.3236], ["C", 0.3333, 0.0, 0.3236], ["C", 0.1667, 0.1667, 0.3236], ["C", 0.3333, 0.5, 0.3236], ["C", 0.5, 0.8333, 0.3236], ["C", 0.5, 0.3333, 0.3236], ["C", 0.6667, 0.6667, 0.3236], ["C", 0.8333, 0.0, 0.3236], ["C", 0.6667, 0.1667, 0.3236], ["C", 0.8333, 0.5, 0.3236], ["C", 0.0, 0.8333, 0.3236], ["C", 0.0, 0.3333, 0.3236], ["H", 0.1667, 0.6667, 0.3028], ["H", 0.3333, 0.0, 0.3028], ["H", 0.1667, 0.1667, 0.3028], ["H", 0.3333, 0.5, 0.3028], ["H", 0.5, 0.8333, 0.3028], ["H", 0.5, 0.3333, 0.3028], ["H", 0.6667, 0.6667, 0.3028], ["H", 0.8333, 0.0, 0.3028], ["H", 0.6667, 0.1667, 0.3028], ["H", 0.8333, 0.5, 0.3028], ["H", 0.0, 0.8333, 0.3028], ["H", 0.0, 0.3333, 0.3028], ["Si", 0.0039, 0.503, 0.9978], ["Si", 0.1674, 0.8364, 0.9978], ["Si", 0.0053, 0.0014, 0.9988], ["Si", 0.1652, 0.3349, 0.9993], ["Si", 0.3503, 0.6946, 0.0008], ["Si", 0.3371, 0.1714, 0.0], ["Si", 0.4972, 0.5104, 0.9984], ["Si", 0.6684, 0.8335, 0.0098], ["Si", 0.4921, 0.9732, 0.001], ["Si", 0.6652, 0.3289, 0.9977], ["Si", 0.8326, 0.6655, 0.9986], ["Si", 0.8267, 0.1597, 0.9974], ["C", 0.1696, 0.6713, 0.0112], ["C", 0.3353, 0.0002, 0.0112], ["C", 0.1685, 0.1687, 0.012], ["C", 0.3314, 0.5075, 0.0108], ["C", 0.508, 0.8332, 0.0185], ["C", 0.5031, 0.3406, 0.0107], ["C", 0.6677, 0.6658, 0.0127], ["C", 0.8377, 0.0011, 0.0117], ["C", 0.6607, 0.1582, 0.0104], ["C", 0.8337, 0.4983, 0.0106], ["C", 0.9999, 0.8332, 0.0111], ["C", 0.9958, 0.3307, 0.0105], ["Si", 0.1666, 0.6668, 0.048], ["Si", 0.334, 0.0004, 0.0482], ["Si", 0.167, 0.1667, 0.0484], ["Si", 0.3322, 0.5015, 0.048], ["Si", 0.5001, 0.8332, 0.0526], ["Si", 0.5006, 0.335, 0.0478], ["Si", 0.6665, 0.665, 0.0496], ["Si", 0.8352, 0.0014, 0.0494], ["Si", 0.665, 0.1651, 0.0478], ["Si", 0.8339, 0.4996, 0.0476], ["Si", 0.0007, 0.8331, 0.0479], ["Si", 0.9985, 0.3331, 0.0477], ["C", 0.1667, 0.5, 0.0609], ["C", 0.3333, 0.8333, 0.0609], ["C", 0.1667, 1.0, 0.0609], ["C", 0.3333, 0.3333, 0.0609], ["C", 0.5, 0.6667, 0.0609], ["C", 0.5, 0.1667, 0.0609], ["C", 0.6667, 0.5, 0.0609], ["C", 0.8333, 0.8333, 0.0609], ["C", 0.6667, 1.0, 0.0609], ["C", 0.8333, 0.3333, 0.0609], ["C", 0.0, 0.6667, 0.0609], ["C", 0.0, 0.1667, 0.0609], ["Si", 0.1667, 0.5, 0.0976], ["Si", 0.3333, 0.8333, 0.0976], ["Si", 0.1667, 1.0, 0.0976], ["Si", 0.3333, 0.3333, 0.0976], ["Si", 0.5, 0.6667, 0.0976], ["Si", 0.5, 0.1667, 0.0976], ["Si", 0.6667, 0.5, 0.0976], ["Si", 0.8333, 0.8333, 0.0976], ["Si", 0.6667, 1.0, 0.0976], ["Si", 0.8333, 0.3333, 0.0976], ["Si", 0.0, 0.6667, 0.0976], ["Si", 0.0, 0.1667, 0.0976], ["C", 0.1667, 0.6667, 0.1098], ["C", 0.3333, 0.0, 0.1098], ["C", 0.1667, 0.1667, 0.1098], ["C", 0.3333, 0.5, 0.1098], ["C", 0.5, 0.8333, 0.1098], ["C", 0.5, 0.3333, 0.1098], ["C", 0.6667, 0.6667, 0.1098], ["C", 0.8333, 0.0, 0.1098], ["C", 0.6667, 0.1667, 0.1098], ["C", 0.8333, 0.5, 0.1098], ["C", 0.0, 0.8333, 0.1098], ["C", 0.0, 0.3333, 0.1098], ["Si", 0.1667, 0.6667, 0.1463], ["Si", 0.3333, 0.0, 0.1463], ["Si", 0.1667, 0.1667, 0.1463], ["Si", 0.3333, 0.5, 0.1463], ["Si", 0.5, 0.8333, 0.1463], ["Si", 0.5, 0.3333, 0.1463], ["Si", 0.6667, 0.6667, 0.1463], ["Si", 0.8333, 0.0, 0.1463], ["Si", 0.6667, 0.1667, 0.1463], ["Si", 0.8333, 0.5, 0.1463], ["Si", 0.0, 0.8333, 0.1463], ["Si", 0.0, 0.3333, 0.1463], ["C", 1.0, 0.5, 0.1584], ["C", 0.1667, 0.8333, 0.1584], ["C", 0.0, 0.0, 0.1584], ["C", 0.1667, 0.3333, 0.1584], ["C", 0.3333, 0.6667, 0.1584], ["C", 0.3333, 0.1667, 0.1584], ["C", 0.5, 0.5, 0.1584], ["C", 0.6667, 0.8333, 0.1584], ["C", 0.5, 1.0, 0.1584], ["C", 0.6667, 0.3333, 0.1584], ["C", 0.8333, 0.6667, 0.1584], ["C", 0.8333, 0.1667, 0.1584], ["Si", 1.0, 0.5, 0.1951], ["Si", 0.1667, 0.8333, 0.1951], ["Si", 0.0, 0.0, 0.1951], ["Si", 0.1667, 0.3333, 0.1951], ["Si", 0.3333, 0.6667, 0.1951], ["Si", 0.3333, 0.1667, 0.1951], ["Si", 0.5, 0.5, 0.1951], ["Si", 0.6667, 0.8333, 0.1951], ["Si", 0.5, 1.0, 0.1951], ["Si", 0.6667, 0.3333, 0.1951], ["Si", 0.8333, 0.6667, 0.1951], ["Si", 0.8333, 0.1667, 0.1951], ["C", 0.1667, 0.6667, 0.2073], ["C", 0.3333, 0.0, 0.2073], ["C", 0.1667, 0.1667, 0.2073], ["C", 0.3333, 0.5, 0.2073], ["C", 0.5, 0.8333, 0.2073], ["C", 0.5, 0.3333, 0.2073], ["C", 0.6667, 0.6667, 0.2073], ["C", 0.8333, 0.0, 0.2073], ["C", 0.6667, 0.1667, 0.2073], ["C", 0.8333, 0.5, 0.2073], ["C", 0.0, 0.8333, 0.2073], ["C", 0.0, 0.3333, 0.2073], ["H", 0.1667, 0.6667, 0.2281], ["H", 0.3333, 0.0, 0.2281], ["H", 0.1667, 0.1667, 0.2281], ["H", 0.3333, 0.5, 0.2281], ["H", 0.5, 0.8333, 0.2281], ["H", 0.5, 0.3333, 0.2281], ["H", 0.6667, 0.6667, 0.2281], ["H", 0.8333, 0.0, 0.2281], ["H", 0.6667, 0.1667, 0.2281], ["H", 0.8333, 0.5, 0.2281], ["H", 0.0, 0.8333, 0.2281], ["H", 0.0, 0.3333, 0.2281], ["O", 0.9909, 0.5643, 0.6961], ["O", 0.9574, 0.369, 0.7543], ["Ba", 0.6628, 0.2758, 0.7665], ["Ba", 0.3907, 0.1732, 0.6417], ["O", 0.4097, 0.1845, 0.8042], ["Ba", 0.87, 0.0917, 0.7719], ["O", 0.1647, 0.3281, 0.9675], ["O", 0.875, 0.9732, 0.8136], ["O", 0.9781, 0.9942, 0.7375], ["O", 0.8034, 0.1513, 0.8792], ["O", 0.5952, 0.7402, 0.7596], ["Ba", 0.6606, 0.0247, 0.6533], ["O", 0.0726, 0.806, 0.7887], ["O", 0.6566, 0.3242, 0.5635], ["Ba", 0.7497, 0.4296, 0.6748], ["O", 0.0156, 0.5111, 0.9663], ["O", 0.8288, 0.179, 0.5631], ["O", 0.485, 0.4881, 0.5618], ["O", 0.1528, 0.522, 0.6112], ["O", 0.6159, 0.2622, 0.9049], ["Ba", 0.138, 0.0918, 0.6956], ["Ba", 0.5408, 0.4054, 0.9357], ["O", 0.8146, 0.7769, 0.9082], ["Ba", 0.2204, 0.7921, 0.6775], ["Ba", 0.7786, 0.7187, 0.7896], ["Ga", 0.3258, 0.3213, 0.5789], ["O", 0.4069, 0.7845, 0.6498], ["O", 0.5398, 0.1182, 0.6105], ["Ba", 0.2591, 0.8153, 0.8702], ["O", 0.0878, 0.5534, 0.9043], ["Ba", 0.7198, 0.8369, 0.9481], ["O", 0.1647, 0.2846, 0.7776], ["O", 0.3364, 0.6624, 0.5629], ["O", 0.8044, 0.1255, 0.9666], ["O", 0.8233, 0.6727, 0.5644], ["Ba", 0.3314, 0.8071, 0.6029], ["Ba", 0.3796, 0.45, 0.8132], ["Ga", 0.115, 0.4262, 0.7752], ["O", 0.0374, 0.6267, 0.8392], ["Ga", 0.4725, 0.0775, 0.7165], ["Ba", 0.365, 0.2288, 0.8753], ["O", 0.3243, 0.8694, 0.8214], ["Ba", 0.1278, 0.0433, 0.8236], ["Ba", 0.635, 0.5878, 0.6009], ["O", 0.6235, 0.0621, 0.7325], ["O", 0.8632, 0.2933, 0.651], ["Ba", 0.8454, 0.3903, 0.6031], ["Ba", 0.255, 0.5686, 0.941], ["Ba", 0.8533, 0.3115, 0.9326], ["Ba", 0.522, 0.4983, 0.7315], ["Ba", 0.4302, 0.0247, 0.9431], ["Ga", 0.6159, 0.1161, 0.8849], ["Ba", 0.028, 0.8664, 0.5945], ["Ba", 0.8395, 0.6744, 0.8623], ["Ba", 0.0327, 0.398, 0.8604], ["O", 0.509, 0.1, 0.8546], ["Ba", 0.9835, 0.047, 0.893], ["N", 0.3367, 0.1598, 0.5664], ["Ba", 0.4214, 0.5646, 0.6566], ["N", 0.4291, 0.8278, 0.9744], ["Ga", 0.4692, 0.066, 0.8192], ["O", 0.1476, 0.9545, 0.6482], ["O", 0.3356, 0.1815, 0.9683], ["O", 0.3647, 0.3651, 0.6139], ["O", 0.1735, 0.8273, 0.5637], ["O", 0.8137, 0.6687, 0.9676], ["Ga", 0.1747, 0.1742, 0.9509], ["O", 0.0135, 0.505, 0.5626], ["Ba", 0.4347, 0.8407, 0.7682], ["O", 0.4534, 0.2245, 0.7333], ["O", 0.1079, 0.9403, 0.8686], ["Ga", 0.1443, 0.7094, 0.8088], ["O", 0.7414, 0.5304, 0.754], ["O", 0.6153, 0.0567, 0.801], ["O", 0.209, 0.3024, 0.8489], ["O", 0.0094, 0.012, 0.9668], ["O", 0.2091, 0.3411, 0.6772], ["O", 0.493, 0.9412, 0.9014], ["Ga", 0.5023, 0.1532, 0.5775], ["O", 0.9702, 0.9937, 0.5628], ["Ba", 0.7156, 0.9381, 0.5787], ["Ba", 0.7245, 0.8817, 0.7168], ["N", 0.2155, 0.5956, 0.7923], ["O", 0.4991, 0.117, 0.6814], ["O", 0.503, 0.993, 0.5618], ["O", 0.292, 0.9103, 0.7249], ["Ba", 0.9959, 0.7165, 0.9331], ["Ba", 0.0718, 0.2649, 0.6338], ["Ba", 0.2227, 0.0628, 0.7607], ["O", 0.8947, 0.0405, 0.6789], ["O", 0.4993, 0.5511, 0.9678], ["O", 0.785, 0.5523, 0.6322], ["O", 0.6351, 0.6506, 0.834], ["Ba", 0.9804, 0.3171, 0.7001], ["O", 0.6599, 0.315, 0.9662], ["Ga", 0.1688, 0.4936, 0.5772], ["O", 0.1742, 0.849, 0.9666], ["Ba", 0.6616, 0.9162, 0.839], ["Ba", 0.005, 0.6474, 0.7431], ["Ba", 0.8594, 0.7973, 0.658], ["N", 0.1679, 0.3304, 0.5652], ["N", 0.2318, 0.21, 0.917], ["O", 0.6312, 0.6346, 0.6887], ["O", 0.7442, 0.8571, 0.6213]]}, "definitions": "The barrier for holes is the channel's valence edge less the insulator's, and that for electrons is the insulator's conduction edge less the channel's. By our own rule, the glass's valence edge passes over one filled level for every 20 anions, which in oxides usually puts it 0.2 to 0.7 eV under the highest, and with nitrogen can put it further. Its conduction edge passes over up to as many empty levels that are spread over fewer than ten atoms.", "run_times": ["r²SCAN and HSE06 on the channel's crystal (8 atoms): 8 s on 16 vCPUs (Intel Xeon).", "melt, quench and vibrations of the glass with PET-MAD, 6 runs (94 atoms): 1,491 to 1,587 s each on 4 vCPUs (AMD EPYC).", "r²SCAN relaxation of the glass in the DFT code, 6 runs (94 atoms): 520 to 1,796 s each on 16 vCPUs (Intel Xeon).", "levels of the glass in the DFT code, once with HSE06 and twice with dielectric-dependent PBE0, 6 runs (94 atoms): 467 to 1,024 s each on 16 vCPUs (Intel Xeon).", "melt and quench of the insulator on the channel with PET-MAD, 10 runs (272 atoms): 1,124 to 1,626 s each on 16 vCPUs (AMD EPYC).", "r²SCAN relaxation of the stack in the DFT code, 10 runs (368 atoms): 373 to 960 s each on 16 vCPUs (Intel Xeon)."]}